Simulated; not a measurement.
{"formula": "K2UTiSe4", "space_group": "P2/m", "property": "orbital make-up of the electronic states", "method": {"name": "r²SCAN+rVV10, with Löwdin's projections of the states", "program": "our DFT code", "known_error": "In our tests on 61 crystals, our DFT code and VASP agreed within 0.05 eV on a centre and 1 point on a share nine times in ten, but another choice of orbitals often changes a share by 10 to 60% of itself, and typically moves a centre by 0.1 eV, or by 0.3 for an early metal's d and 0.7 for a metal's p."}, "notes": ["Our DFT code projects the states on free atoms' orbitals, made orthogonal by Löwdin's method, and our own script averages over energy, so counts and shares are approximate.", "A shell's centre is the mean energy of the middle 80% of its filled states, over all its element's atoms, and its marks are the means around their 10% and 90% points. Its count includes its share of the bonds, so a formally empty shell has one too.", "Energies are from the valence-band top, and states are counted down to −12 eV, or −17 for K 3p, U 6d, Ti 3d and Se 4p. A shell may have gaps between its marks, so its centre is a mean and needn't be a level. Weight in a distant band can pull a mark far out, and the centre too.", "In reality the 5f states of U are much changed by spin–orbit coupling and by correlation, which are left out, so their figures are only a rough guide.", "The shares of the highest filled and the lowest empty state are means over any states that are degenerate with them. Those within 0.3 eV can differ, since a flatter band nearby can outweigh that state.", "The rest of the states lies in shells that aren't named, such as most elements' outer s, or in no orbital, as between the atoms. Most metals' empty p shells aren't projected on, so their neighbours' counts and shares take in part of that weight.", "The d shell of U is wide enough to take in part of the neighbours' states, so its weight in the filled states can be too high.", "These states are calculated without spin–orbit coupling, which would split Se 4p, and could mix or swap the make-up of the band edges.", "The remaining notes are on the crystal's structure and ground state.", "A partly filled 5f shell has several states in r²SCAN, and a calculation can end in one that is up to 0.1 eV per atom above the lowest, with another gap and another ranking of the magnetic orders.", "The ground state's moments on uranium are the spins alone, without the orbital moments that spin–orbit coupling brings. The real moments on uranium, and their order, may be quite different, or they may vanish.", "r²SCAN puts the filled 5f levels of uranium too high and the empty ones too low, so the real gap may be much wider than r²SCAN's.", "The ground state's two gaps alone don't show whether spin–orbit coupling has inverted the bands.", "With spin–orbit coupling a gap in r²SCAN+rVV10 is usually too narrow, unless the bands are inverted, so it needn't be nearer the real one than the gap without.", "r²SCAN+rVV10 can choose the wrong magnetic order, or give one to a crystal that really has none."], "caution": "The crystal's structure or ground state is in some doubt; see the notes after the results.", "values": {"filled_shells": {"K 3p": {"electrons_per_atom": 6.0, "centre_eV": -14.86, "lower_mark_eV": -15.1, "upper_mark_eV": -14.5}, "U 6d": {"electrons_per_atom": 2.3, "centre_eV": null, "lower_mark_eV": null, "upper_mark_eV": -2.1}, "U 5f": {"electrons_per_atom": 3.0, "centre_eV": -0.77, "lower_mark_eV": -2.7, "upper_mark_eV": -0.2}, "Ti 3d": {"electrons_per_atom": 2.7, "centre_eV": -1.71, "lower_mark_eV": -4.8, "upper_mark_eV": -0.2}, "Se 4p": {"electrons_per_atom": 4.8, "centre_eV": -3.25, "lower_mark_eV": -4.5, "upper_mark_eV": -2.2}}, "shares_within_0.3_eV_of_the_valence_band_top_percent": {"Ti 3d": 52, "U 5f": 36, "Se 4p": 6, "U 6d": 4, "the rest": 2}, "shares_within_0.3_eV_of_the_conduction_band_bottom_percent": {"U 5f": 44, "Ti 3d": 32, "Se 4p": 16, "U 6d": 3, "the rest": 5}, "shares_of_the_highest_filled_state_percent": {"U 5f": 84, "Se 4p": 13, "Ti 3d": 3, "the rest": 1}, "shares_of_the_lowest_empty_state_percent": {"U 5f": 37, "Ti 3d": 36, "U 6d": 10, "Se 4p": 9, "the rest": 9}, "other_spins_edge_below_the_valence_band_top_eV": 1.59, "other_spins_edge_above_the_conduction_band_bottom_eV": 0.48, "top_and_bottom_have_opposite_spins": false}, "structure": {"cell": {"a": 6.928, "b": 4.109, "c": 7.945, "beta": 107.5}, "sites": [["K", "1a", 0, 0, 0], ["K", "1e", 0.5, 0.5, 0], ["U", "1f", 0, 0.5, 0.5], ["Ti", "1g", 0.5, 0, 0.5], ["Se", "2m", 0.2498, 0, 0.7096], ["Se", "2n", 0.2823, 0.5, 0.3043]], "relaxed_in": "r²SCAN+rVV10", "starting_structure": "a calculated one from the Alexandria database"}, "ground_state": {"method": "r²SCAN+rVV10", "program": "our DFT code", "energy_above_hull_meV_per_atom": 14, "magnetic_order": "ferromagnetic", "kind_of_order_is_decided_in_this_method": false}, "notes_on_the_results": {"notes": ["Part of U 6d lies far down, among the s bands, which pull its lower mark down to −13.3 eV, and can pull its centre too, which comes out at −4.85 eV, so neither is given as a value.", "The highest energy at which K 3p holds most of the states is −14.61 eV, and the next band begins 0.55 eV above that.", "The remaining notes are on the crystal's structure and ground state.", "The magnetic order is undecided, since an order that lay near or below parallel spins in rougher runs has no final run on this structure."]}, "run_times": {"this_property": ["Our DFT code, r²SCAN+rVV10 single point with density of states, with its SCF unconverged (32 atoms, 48 k-points, 224-point k-mesh for the density of states, spin-polarised): 27 min on 16 vCPUs (Intel Xeon).", "Our DFT code, r²SCAN+rVV10 single point with density of states (32 atoms, 48 k-points, 224-point k-mesh for the density of states, spin-polarised): 31 min on 32 vCPUs (Intel Xeon).", "Together these used 24 vCPU-hours."]}}